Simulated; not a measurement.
{"material": "amorphous Si₅₈Y₃₇Ti₅ oxynitride with 12% N", "family": "silicate, aluminate and oxynitride glasses", "design": {"Al": 0, "Mg": 0, "Sr": 0, "La": 0, "Y": 37, "Sc": 0, "Ta": 0, "Ti": 5, "nitrogen": 12}, "nominal_atomic_percent": {"Si": 21.38, "Y": 13.64, "Ti": 1.84, "O": 55.55, "N": 7.58}, "method": "A learned potential (a NEP fitted to r²SCAN) cooled 16 melts of about 399 atoms from 3870 K at 7 K/ps in LAMMPS. Anions were kept from pairing in the melts, and any percentage of N in the name is of the anions. The densities and neighbours are the potential's, at 300 K, over the 16 that stayed amorphous. The mean coordination counts the anions around a cation, which lie within 2.1 Å of Si, 2.55 Å of Ti and 3 Å of Y, or 0.1 Å more for nitrogen. The neighbours are counted in the same way. The rest are means over small cells, which the potential quenched faster. r²SCAN in the DFT code relaxed the atoms without spin, in a cell whose volume the potential had set, and HSE06 was run on the result. A gap lies between a cell's highest filled and lowest empty levels at Γ, so tail and defect states count. The formation energy is from the elements' crystals and O₂ and N₂ molecules, with no correction. The quench is many orders of magnitude faster than any real melt's, and the glass has no hydrogen or pores, so a deposited film may be denser or lighter. This composition may crystallise, unmix or lose nitrogen when it is really melted.", "check_against_measurements": {"summary": "This method's density was compared with 56 measurements on bulk silicate, aluminate and oxynitride glasses, of which 23 were new after the potential's last refit. It was 4% low on average and 11% low at worst, in the only glass with Ta, and a change between two glasses was off by 3.7% (root mean square). Only one glass had Ti, and every one with nitrogen also had Mg, Sr, Sc, Y or La. The number density is the same quantity over the known mean mass, so it has the same errors. No deposited film was compared, and nor was any gap, formation energy or coordination number.", "properties": {"density": {"bar": "met", "least_change_taken_as_resolved": "8%"}, "number density": {"bar": "met", "least_change_taken_as_resolved": "8%"}}}, "density_g_per_cm3": {"mean": 3.57, "standard_error": 0.01}, "atoms_per_nm3": {"mean": 74.213, "standard_error": 0.209}, "mean_coordination": {"mean": 4.999, "standard_error": 0.01}, "formation_energy_ev_per_atom": {"mean": -3.022, "standard_error": 0.013}, "r2scan_gap_ev": {"mean": 2.936, "standard_error": 0.051}, "hse06_gap_ev": {"mean": 4.125, "standard_error": 0.046}, "each_glass_density_g_per_cm3": [3.598, 3.549, 3.541, 3.59, 3.596, 3.506, 3.573, 3.559, 3.546, 3.558, 3.602, 3.499, 3.545, 3.618, 3.643, 3.597], "neighbours": {"Si": {"O": {"number": 3.262, "distance_angstrom": 1.642}, "N": {"number": 0.744, "distance_angstrom": 1.711}}, "Ti": {"O": {"number": 4.093, "distance_angstrom": 1.961}, "N": {"number": 0.89, "distance_angstrom": 1.967}}, "Y": {"O": {"number": 5.955, "distance_angstrom": 2.372}, "N": {"number": 0.601, "distance_angstrom": 2.489}}}, "small_cells": {"asked": 6, "relaxed": 6, "with_hse06": 6, "whose_relaxation_ended_early": 0, "with_crystalline_order": 0}, "run_times": ["a learned potential's quench at 7 K/ps in LAMMPS, 4 melts to a run, 4 runs (399 to 401 atoms): 3,886 to 4,923 s each on 4 vCPUs (AMD EPYC).", "a learned potential's quench of 6 small cells in LAMMPS (79 atoms): 286 s on 4 vCPUs (AMD EPYC).", "r²SCAN relaxation, 6 runs (79 to 81 atoms): 27 to 76 s each on 16 vCPUs (AMD EPYC).", "r²SCAN single point, 6 runs (79 to 81 atoms): 7 to 16 s each on 16 vCPUs (AMD EPYC, Intel Xeon).", "HSE06 single point, 6 runs (79 to 81 atoms): 13 to 26 s each on 16 vCPUs (AMD EPYC)."]}